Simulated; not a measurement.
{"formula": "C10H8MnO6", "space_group": "C2/c", "property": "phonon spectrum", "method": {"name": "harmonic phonons by finite displacements in r²SCAN+rVV10", "program": "The DFT code for the forces and phonopy 4.13 for the interpolation, with our own scripts for the force constants and sums", "known_error": "In our tests of r²SCAN on magnetic insulators, mostly with a U, the highest optical frequency at Γ, without any longitudinal shift, was typically 1% from the measured one and at worst 35% (17 crystals), and the entropy, which lacks the spins' part, up to 22% too low (4)."}, "notes": ["The force constants are from frozen waves at 6 distinct wavevectors, on a superlattice that is at least 14 Å across.", "The LO–TO splitting is from Born charges and ε∞ found by perturbation theory with PBEsol+U, on the crystal as relaxed in PBEsol+U, with a U of 3.9 eV on Mn, so the longitudinal modes and the highest frequency are less sure than the rest.", "The sums over the modes are given whether or not the crystal survives to each temperature, and leave out anharmonicity, thermal expansion and the spins' part.", "An instability between the calculated wavevectors could be missed, as could a weak one to a uniform strain.", "The Debye temperature is that of a Debye spectrum with the same mean frequency, and can lie far from the usual one, which rests on the sound waves.", "Wavevectors q are in the reciprocal axes of the conventional cell.", "The remaining notes are on the crystal's structure and ground state.", "Without a U, the gap in r²SCAN+rVV10 of a compound with moments on an open d shell can be several times too narrow.", "r²SCAN+rVV10 can choose the wrong magnetic order, or give one to a crystal that really has none."], "caution": "Some of these results are doubtful; see the notes after them.", "structure": {"cell": {"a": 16.601, "b": 8.506, "c": 7.215, "beta": 98.23}, "sites": [["Mn", "4e", 0, 0.0892, 0.25], ["H", "8f", 0.0469, 0.3945, 0.0245], ["H", "8f", 0.1336, 0.5066, 0.1258], ["H", "8f", 0.1465, 0.3256, 0.006], ["H", "8f", 0.2453, 0.1019, 0.7907], ["C", "8f", 0.1011, 0.1282, 0.6085], ["C", "8f", 0.1092, 0.3889, 0.0947], ["C", "8f", 0.1759, 0.1952, 0.5478], ["C", "8f", 0.1767, 0.2787, 0.3794], ["C", "8f", 0.2492, 0.168, 0.6644], ["O", "8f", 0.0313, 0.1619, 0.5206], ["O", "8f", 0.1051, 0.3041, 0.2648], ["O", "8f", 0.1093, 0.0363, 0.747]], "relaxed_in": "r²SCAN+rVV10", "starting_structure": "a measured one from the Crystallography Open Database"}, "values": {"has_imaginary_modes": null, "highest_frequency_cm-1": 3209, "optical_frequencies_at_gamma_cm-1": [54, 55, 57, 70, 77, 83, 87, 100, 107, 108, 114, 118, 120, 133, 142, 151, 161, 164, 166, 169, 173, 193, 195, 206, 208, 215, 229, 237, 243, 257, 275, 284, 289, 292, 297, 305, 319, 330, 336, 344, 349, 372, 377, 426, 427, 432, 433, 449, 450, 463, 464, 471, 478, 510, 513, 589, 595, 619, 623, 685, 687, 701, 702, 718, 719, 761, 765, 807, 807, 811, 811, 813, 816, 870, 873, 899, 904, 914, 914, 996, 996, 1032, 1032, 1083, 1084, 1152, 1152, 1165, 1166, 1167, 1167, 1203, 1205, 1209, 1209, 1214, 1215, 1270, 1270, 1283, 1284, 1342, 1344, 1380, 1381, 1408, 1409, 1418, 1422, 1462, 1463, 1464, 1465, 1472, 1472, 1476, 1478, 1485, 1490, 1493, 1493, 1506, 1508, 1529, 1548, 1563, 1587, 1594, 1598, 1638, 1639, 3006, 3007, 3007, 3008, 3090, 3090, 3090, 3091, 3169, 3170, 3171, 3171, 3207, 3207, 3209, 3209], "frequencies_at_zone_boundary_cm-1": {"q = (1, 0, 0)": [20, 36, 45, 46, 53, 62, 63, 79, 88, 93, 97, 101, 105, 117, 125, 130, 132, 137, 146, 152, 156, 167, 186, 187, 192, 198, 205, 208, 224, 226, 230, 241, 260, 272, 274, 277, 300, 303, 304, 323, 324, 338, 343, 344, 373, 379, 427, 430, 432, 441, 446, 455, 466, 466, 472, 474, 510, 514, 589, 593, 620, 621, 686, 688, 700, 701, 719, 719, 761, 774, 806, 809, 809, 813, 813, 816, 869, 872, 899, 904, 914, 914, 994, 997, 1032, 1033, 1083, 1084, 1152, 1152, 1166, 1166, 1166, 1167, 1204, 1205, 1206, 1208, 1218, 1220, 1269, 1269, 1282, 1283, 1344, 1354, 1379, 1382, 1404, 1408, 1417, 1442, 1461, 1464, 1465, 1465, 1471, 1474, 1474, 1482, 1488, 1488, 1490, 1494, 1507, 1508, 1547, 1554, 1555, 1574, 1599, 1605, 1638, 1640, 3007, 3007, 3007, 3008, 3090, 3090, 3090, 3090, 3169, 3170, 3171, 3171, 3207, 3208, 3209, 3209], "q = (1/2, 1/2, 1/2)": [26, 28, 38, 51, 55, 71, 73, 75, 92, 94, 96, 97, 102, 110, 119, 128, 132, 138, 144, 155, 161, 169, 171, 177, 193, 203, 205, 208, 222, 223, 239, 241, 265, 267, 278, 289, 290, 304, 305, 322, 326, 336, 344, 349, 373, 377, 429, 430, 431, 436, 447, 451, 463, 466, 474, 476, 511, 513, 591, 593, 621, 622, 685, 688, 700, 702, 718, 719, 763, 765, 806, 806, 811, 813, 813, 819, 869, 874, 898, 899, 917, 917, 996, 996, 1032, 1033, 1084, 1085, 1151, 1152, 1165, 1166, 1167, 1167, 1205, 1206, 1208, 1210, 1216, 1220, 1269, 1270, 1285, 1288, 1342, 1351, 1380, 1381, 1403, 1412, 1419, 1422, 1462, 1464, 1464, 1466, 1472, 1472, 1477, 1478, 1487, 1488, 1490, 1491, 1508, 1509, 1538, 1556, 1558, 1589, 1595, 1607, 1638, 1642, 3006, 3007, 3007, 3008, 3090, 3090, 3090, 3090, 3169, 3170, 3171, 3171, 3207, 3207, 3209, 3209], "q = (0, 0, 1/2)": [30, 30, 39, 39, 56, 56, 81, 81, 91, 91, 98, 98, 106, 106, 122, 122, 144, 144, 151, 151, 158, 158, 170, 170, 193, 193, 210, 210, 222, 222, 241, 241, 265, 265, 279, 279, 302, 302, 314, 314, 333, 333, 346, 346, 377, 377, 429, 429, 433, 433, 448, 448, 464, 464, 475, 475, 511, 511, 593, 593, 621, 621, 686, 686, 701, 701, 718, 718, 763, 763, 806, 806, 811, 811, 816, 816, 873, 873, 898, 898, 917, 917, 995, 995, 1034, 1034, 1084, 1084, 1152, 1152, 1166, 1166, 1167, 1167, 1206, 1206, 1208, 1208, 1222, 1222, 1269, 1269, 1286, 1286, 1345, 1345, 1380, 1380, 1409, 1409, 1419, 1419, 1463, 1463, 1465, 1465, 1472, 1472, 1477, 1477, 1488, 1488, 1490, 1490, 1508, 1508, 1538, 1538, 1587, 1587, 1601, 1601, 1639, 1639, 3006, 3006, 3008, 3008, 3090, 3090, 3090, 3090, 3170, 3170, 3171, 3171, 3207, 3207, 3209, 3209], "q = (1/2, 1/2, 0)": [30, 36, 38, 50, 63, 66, 72, 87, 88, 90, 91, 97, 107, 114, 123, 125, 127, 137, 149, 151, 165, 166, 173, 175, 196, 201, 205, 208, 227, 229, 234, 240, 264, 264, 275, 289, 292, 304, 311, 314, 333, 335, 343, 346, 375, 376, 427, 429, 433, 434, 450, 452, 464, 466, 473, 474, 511, 512, 591, 592, 620, 621, 686, 687, 700, 701, 718, 719, 763, 768, 807, 808, 811, 813, 814, 814, 870, 871, 901, 902, 915, 915, 996, 996, 1032, 1034, 1084, 1084, 1152, 1152, 1166, 1166, 1167, 1167, 1204, 1204, 1207, 1209, 1215, 1219, 1269, 1270, 1283, 1284, 1343, 1352, 1380, 1381, 1404, 1409, 1421, 1430, 1462, 1463, 1465, 1465, 1470, 1474, 1476, 1480, 1488, 1488, 1491, 1491, 1507, 1507, 1536, 1545, 1567, 1583, 1596, 1604, 1638, 1640, 3007, 3007, 3007, 3008, 3090, 3090, 3090, 3091, 3169, 3170, 3171, 3171, 3208, 3208, 3209, 3209], "q = (1, 0, 1/2)": [33, 33, 47, 47, 71, 71, 83, 83, 88, 88, 96, 96, 106, 106, 115, 115, 138, 138, 141, 141, 172, 172, 180, 180, 192, 192, 207, 207, 224, 224, 239, 239, 265, 265, 288, 288, 294, 294, 308, 308, 335, 335, 345, 345, 374, 374, 429, 429, 437, 437, 450, 450, 466, 466, 474, 474, 511, 511, 591, 591, 621, 621, 687, 687, 700, 700, 719, 719, 765, 765, 806, 806, 811, 811, 816, 816, 871, 871, 898, 898, 917, 917, 996, 996, 1032, 1032, 1084, 1084, 1152, 1152, 1166, 1166, 1167, 1167, 1205, 1205, 1209, 1209, 1215, 1215, 1270, 1270, 1287, 1287, 1349, 1349, 1381, 1381, 1406, 1406, 1424, 1424, 1462, 1462, 1465, 1465, 1472, 1472, 1478, 1478, 1487, 1487, 1491, 1491, 1509, 1509, 1545, 1545, 1567, 1567, 1604, 1604, 1641, 1641, 3007, 3007, 3008, 3008, 3090, 3090, 3090, 3090, 3170, 3170, 3171, 3171, 3207, 3207, 3209, 3209]}, "dispersion_cm-1": {"(ζ, 0, 0)": {"ζ = 0": [0, 0, 0, 54, 55, 57, 70, 77, 83, 87, 100, 108, 111, 114, 118, 121, 133, "…", 3171, 3207, 3207, 3209, 3209], "ζ = 1/2*": [19, 22, 35, 42, 54, 64, 76, 80, 87, 89, 101, 102, 104, 112, 122, "…", 3171, 3207, 3207, 3209, 3209], "ζ = 1": [20, 36, 45, 46, 53, 62, 63, 79, 88, 93, 97, 101, 105, 117, 125, "…", 3171, 3207, 3207, 3209, 3209]}, "(0, ζ, 0)": {"ζ = 0": [0, 0, 0, 54, 55, 57, 70, 77, 83, 87, 107, 108, 111, 114, 118, 120, 139, "…", 3171, 3207, 3208, 3209, 3209], "ζ = 1/2*": [25, 38, 43, 54, 56, 65, 67, 78, 89, 91, 95, 104, 109, 117, 118, "…", 3171, 3171, 3208, 3208, 3209, 3209], "ζ = 1": [20, 36, 45, 46, 53, 62, 63, 79, 88, 93, 97, 101, 105, 117, 125, "…", 3171, 3207, 3207, 3209, 3209]}, "(0, 0, ζ)": {"ζ = 0": [0, 0, 0, 54, 55, 57, 70, 77, 83, 87, 100, 108, 109, 115, 118, 124, 133, "…", 3171, 3207, 3207, 3209, 3209], "ζ = 1/4*": [21, 22, 26, 46, 49, 68, 68, 82, 87, 89, 100, 103, 106, 110, 116, "…", 3171, 3207, 3207, 3209, 3209], "ζ = 1/2": [30, 30, 39, 39, 56, 56, 81, 81, 91, 91, 98, 98, 106, 106, 122, 122, 144, 144, 151, 151, 158, 158, 170, 170, 193, 193, 210, 210, 222, 222, "…", 3090, 3090, 3170, 3170, 3171, 3171, 3207, 3207, 3209, 3209]}}, "density_of_states": {"bin_width_cm-1": 200, "percent_of_modes": [17, 14, 9, 7, 9, 7, 9, 15, 2, 0, 0, 0, 0, 0, 0, 8, 3]}, "mean_frequency_cm-1": 1018, "mean_frequency_by_element_cm-1": {"Mn": 182, "H": 1670, "C": 874, "O": 525}, "debye_temperature_of_the_mean_frequency_K": 1952, "widest_gap_cm-1": 1364, "branch_groups": [{"branches": 32, "range_cm-1": [0, 245], "kinetic_energy_percent": {"O": 40, "C": 35, "Mn": 14, "H": 11}}, {"branches": 12, "range_cm-1": [257, 350], "kinetic_energy_percent": {"O": 36, "C": 30, "H": 30}}, {"branches": 2, "range_cm-1": [372, 390], "kinetic_energy_percent": {"O": 52, "Mn": 32, "C": 15}}, {"branches": 6, "range_cm-1": [425, 455], "kinetic_energy_percent": {"O": 47, "C": 46}}, {"branches": 4, "range_cm-1": [463, 478], "kinetic_energy_percent": {"C": 50, "O": 34, "H": 15}}, {"branches": 2, "range_cm-1": [509, 514], "kinetic_energy_percent": {"O": 63, "C": 28}}, {"branches": 2, "range_cm-1": [589, 595], "kinetic_energy_percent": {"C": 52, "O": 41}}, {"branches": 2, "range_cm-1": [619, 623], "kinetic_energy_percent": {"C": 79, "O": 15}}, {"branches": 2, "range_cm-1": [685, 688], "kinetic_energy_percent": {"C": 64, "O": 25, "H": 10}}, {"branches": 2, "range_cm-1": [700, 702], "kinetic_energy_percent": {"C": 84}}, {"branches": 2, "range_cm-1": [718, 719], "kinetic_energy_percent": {"C": 77, "H": 13, "O": 11}}, {"branches": 2, "range_cm-1": [761, 774], "kinetic_energy_percent": {"O": 49, "C": 44}}, {"branches": 6, "range_cm-1": [806, 820], "kinetic_energy_percent": {"C": 67, "O": 25}}, {"branches": 2, "range_cm-1": [869, 874], "kinetic_energy_percent": {"O": 53, "C": 38}}, {"branches": 2, "range_cm-1": [898, 904], "kinetic_energy_percent": {"H": 59, "C": 40}}, {"branches": 2, "range_cm-1": [914, 917], "kinetic_energy_percent": {"H": 65, "C": 34}}, {"branches": 2, "range_cm-1": [994, 997], "kinetic_energy_percent": {"C": 59, "O": 37}}, {"branches": 2, "range_cm-1": [1031, 1039], "kinetic_energy_percent": {"C": 50, "O": 46}}, {"branches": 2, "range_cm-1": [1083, 1085], "kinetic_energy_percent": {"C": 51, "O": 45}}, {"branches": 2, "range_cm-1": [1151, 1153], "kinetic_energy_percent": {"C": 47, "H": 40, "O": 13}}, {"branches": 4, "range_cm-1": [1165, 1167], "kinetic_energy_percent": {"H": 77, "C": 18}}, {"branches": 6, "range_cm-1": [1203, 1227], "kinetic_energy_percent": {"H": 52, "C": 37, "O": 10}}, {"branches": 2, "range_cm-1": [1269, 1270], "kinetic_energy_percent": {"C": 47, "H": 38, "O": 14}}, {"branches": 2, "range_cm-1": [1282, 1288], "kinetic_energy_percent": {"H": 48, "C": 43}}, {"branches": 2, "range_cm-1": [1342, 1361], "kinetic_energy_percent": {"C": 76, "O": 21}}, {"branches": 2, "range_cm-1": [1379, 1382], "kinetic_energy_percent": {"C": 89}}, {"branches": 4, "range_cm-1": [1403, 1451], "kinetic_energy_percent": {"C": 70, "O": 22}}, {"branches": 12, "range_cm-1": [1461, 1497], "kinetic_energy_percent": {"H": 87, "C": 11}}, {"branches": 2, "range_cm-1": [1506, 1509], "kinetic_energy_percent": {"C": 56, "H": 42}}, {"branches": 6, "range_cm-1": [1529, 1612], "kinetic_energy_percent": {"C": 80, "O": 17}}, {"branches": 2, "range_cm-1": [1638, 1642], "kinetic_energy_percent": {"C": 91}}, {"branches": 4, "range_cm-1": [3006, 3008], "kinetic_energy_percent": {"H": 97}}, {"branches": 4, "range_cm-1": [3089, 3091], "kinetic_energy_percent": {"H": 91}}, {"branches": 4, "range_cm-1": [3169, 3171], "kinetic_energy_percent": {"H": 91}}, {"branches": 4, "range_cm-1": [3207, 3209], "kinetic_energy_percent": {"H": 92}}], "zero_point_energy_meV_per_atom": 189.2, "vibrational_free_energy_meV_per_atom": {"50 K": 189, "100 K": 188, "200 K": 182, "298 K": 172, "600 K": 120, "1000 K": 13}, "vibrational_entropy_J_per_K_mol_atoms": {"50 K": 1.4, "100 K": 3.7, "200 K": 8.0, "298 K": 11.6, "600 K": 20.9, "1000 K": 30.3}, "isochoric_heat_capacity_J_per_K_mol_atoms": {"50 K": 2.2, "100 K": 4.6, "200 K": 7.9, "298 K": 10.5, "600 K": 16.3, "1000 K": 20.1}, "isochoric_specific_heat_at_298_K_J_per_g_K": 0.937, "mean_on_site_force_constant_N_per_m": {"Mn": 156, "H": 231, "C": 797, "O": 430}, "rms_displacement_along_one_axis_at_298_K_Å": null, "rms_displacement_along_one_axis_at_0_K_Å": null, "rms_displacement_by_axis_at_298_K_Å": null}, "ground_state": {"method": "r²SCAN+rVV10", "program": "dft", "energy_above_hull_meV_per_atom": 239, "magnetic_order": "antiferromagnetic"}, "notes_on_the_results": {"notes": ["No mode is imaginary at the wavevectors that were calculated. Between them the interpolation dips to 7i cm⁻¹ in a few modes, which is probably its own error.", "The mode of 20 cm⁻¹ at the zone-boundary point q = (1, 0, 0) is within the calculation's noise of zero, and so might be imaginary.", "The optical frequencies at Γ are without the shift of the longitudinal modes, which takes none above the highest.", "The zone's boundary is listed only where a wave doubles the cell. The softest mode there has 51% of its kinetic energy on C, 29% on O and 15% on H. H moves furthest.", "The displacements are unsettled and may be far off, and the sums at 50 to 200 K are less sure than the rest, since they rest on the longest waves, which the interpolation makes too soft.", "The forces are those of its calculated antiferromagnetic order at 0 K.", "The dispersion's lines are in the reciprocal axes of the conventional cell, and run from Γ up to the wave that doubles the primitive cell. A point with * is interpolated, which is least sure for the lowest branches, and can make a real mode imaginary. At ζ = 0 the longitudinal modes have their shift for that direction. Here the interpolation may well make the lowest modes too soft. Only the lowest and the highest modes are listed, and … stands for the rest."]}, "run_times": {"this_property": ["r²SCAN+rVV10 single point, 341 runs (spin-polarised): from 30 s (50 atoms, 64 k-points) to 3.6 min (100 atoms, 32 k-points) on 16 vCPUs, summing to 5.9 h.", "PBEsol+U single point, 2 runs (50 atoms, spin-polarised): 15 s (24 k-points) and 23 s (80 k-points) on 16 vCPUs (AMD EPYC).", "PBEsol+U relaxation, 2 runs (50 atoms, 24 k-points, spin-polarised): 13 s (2 steps) and 53 s (15 steps) on 16 vCPUs (AMD EPYC).", "PBEsol+U single point with band energies, 2 runs (50 atoms, 80 k-points, spin-polarised): 37 s (bands at 6 k-points) and 45 s (bands at 49 k-points) on 16 vCPUs (AMD EPYC).", "PBEsol+U DFPT permittivity and Born charges with their ground state (50 atoms, 36 k-points, further k-points of its own for the field's response, spin-polarised): 63 s on 16 vCPUs (AMD EPYC).", "phonopy, phonon spectrum and thermal properties from given force constants (50 atoms): 1.7 min on 4 vCPUs (Intel Xeon).", "phonopy, phonon density of states from given force constants (50 atoms): 29 s on 4 vCPUs (Intel Xeon).", "phonopy, phonon dispersion from given force constants (50 atoms): 3 s on 4 vCPUs (AMD EPYC).", "Together these used 96 vCPU-hours."]}}